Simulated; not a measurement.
{"formula": "ZrPt3", "space_group": "P6_3/mmc", "property": "Bader charges", "method": {"name": "r²SCAN, with Bader's analysis of the density", "program": "our DFT code", "known_error": "In our tests on over 100 crystals, our DFT code's and VASP's mean charges of an element differed by 0.01 e in the median, and by about 0.3 e at most, in perchlorates, where our DFT code's match a calculation with all the electrons."}, "notes": ["A Bader charge is not an oxidation state: in a salt it's usually smaller, and in an alloy it also counts how the atoms share the space.", "Our own script averages the atoms' charges, and gives any maximum of the density on a bond between two like atoms of a non-metal or metalloid to those atoms.", "Electrons between the atoms, as in an electride, count as an atom's unless the density has a maximum there.", "The values leave out spin–orbit coupling.", "The remaining notes are on the crystal's structure and ground state.", "A crystal with this formula and space group has been made, but this one began from another, predicted structure, and needn't have the same arrangement of atoms."], "values": {"mean_charges_e": {"Zr": 1.95, "Pt": -0.65}, "mean_basin_volumes_Å3": {"Zr": 11.6, "Pt": 17.9}}, "structure": {"cell": {"a": 5.688, "c": 4.653}, "sites": [["Zr", "2c", "1/3", "2/3", 0.25], ["Pt", "6h", 0.8359, 0.6718, 0.25]], "relaxed_in": "r²SCAN", "starting_structure": "a calculated one from the Open Quantum Materials Database"}, "ground_state": {"method": "r²SCAN", "program": "our DFT code", "energy_above_hull_meV_per_atom": 21, "magnetic_order": "none"}, "notes_on_the_results": {"notes": ["The remaining notes are on the crystal's structure and ground state.", "The crystal lies 21 meV per atom above another structure of this formula, one from the Materials Project in space group P6_3/mmc too but with its atoms arranged differently."]}, "run_times": {"this_property": ["Our DFT code, r²SCAN single point with Bader charges (8 atoms, 891 k-points): 17 s on 4 vCPUs (Intel Xeon)."]}}